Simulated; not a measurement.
{"property": "adsorption energy beyond DFT", "adsorbate": "SiMe3(NMe2)", "adsorbate_name": "(dimethylamino)trimethylsilane", "adsorbate_formula": "C5H15NSi", "surface": "bare Cu(111)", "series": ["Adsorption of trimethylsilyl compounds, Me3SiX, on bare Cu(111), changing the group X", "Adsorption of SiMe3(NMe2) on the close-packed faces of bare metals, changing the metal", "Adsorption of SiMe3(NMe2) on bare Cu, changing the face", "Adsorption of SiMe3(NMe2) on the metals, nitrides and oxides that meet in selective deposition, changing the surface"], "definition": "The energy of the slab with one adsorbate, less those of the relaxed clean slab and the free adsorbate, so that a negative one means binding. It has no zero-point, thermal or spin–orbit term.", "slab": "The slab was cut from the bulk crystal, with 4 atomic layers. The lowest 2 are held at the bulk's places. Its cell has 64 Cu, and one adsorbate on one side, which is 1.14 per nm².", "structures": "A value beyond DFT is from single points on r²SCAN+rVV10's lattice and structures, and not at its own minimum. The structure with the adsorbate is the lowest found in which it stays whole, from poses that learned potentials proposed. Its N is bonded to 1 Cu of the surface.", "methods": {"RPA": "Exact exchange and the RPA's correlation on PBEsol's orbitals, with PAW, cutoffs of 570 eV for the orbitals and 200 eV for the response, and the DFT code's own corrections for that cutoff and for the mesh. It takes the whole slab, without spin, in a cell 26 Å high, with a shifted 2×2 mesh, and the free adsorbate in a box. The slab has Fermi–Dirac smearing of 0.1 eV.", "the functionals": "Plane-wave PAW DFT, with a dipole correction and Gaussian smearing of 0.2 eV, extrapolated to none. r²SCAN+rVV10 relaxed the slabs at a cutoff of 570 eV with a shifted 2×2 mesh, and their energies are single points with a shifted 4×4 mesh. rev-vdW-DF2 and vdW-DF2 each relaxed the lowest structure and its references again, with no search of its own (so a looser form may be lower in it) and with the slab scaled to its own lattice, at 510 eV (570 for vdW-DF2). The free adsorbate is in a box, at Γ with 0.01 eV of smearing, relaxed from a conformer that the learned potential OrbMol chose. The DFT code's cutoffs are the middle of a smooth edge, and its single points have its search for lower electronic states. The slab's runs have no spin."}, "known_errors": {"beyond DFT": "This sort of face and adsorbate is unchecked against measurements. Against 16 measured energies of NH₃ and small organic molecules on Cu, Ag, Au and Pt, RPA erred by 0.12 eV (18%) on average, and missed our marks for changes between like cases; r²SCAN+rVV10 erred by 0.22 eV (31%) in the same cases. In tests of convergence alone, a finer mesh or a higher response cutoff moved the RPA by 0.01 eV (1%) on average.", "the functionals": "Against 16 measured energies of NH₃ and small organic molecules on Cu, Ag, Au and Pt, r²SCAN+rVV10 failed our check. It missed them by 0.22 eV on average (31% of their mean), always binding too strongly, and changes between like cases by 0.22 eV (42%). The other methods' errors in the energies were 11% in rev-vdW-DF2, 34% in vdW-DF2 and 55% in RPBE (4 cases). None of those adsorbates had Si. Against the RPA on its own structures, on Cu, Ru, Mo and TiN, r²SCAN+rVV10 bound molecules more strongly by 0.42 eV on average (44%, in 38 cases), and atoms and radicals by 0.45 eV (12%, in 17). rev-vdW-DF2 did so by 21% and 13%. In 70 random cases, two searches that were at least as thorough as this one differed by over 0.05 eV in five (by up to 1.2 eV, or about 50%), and in a sixth only one of them found a minimum with the molecule whole. So a lower structure is missed in a few per cent or more. In 25 cases, 1.3 to 2 times the area moved the energy by 0.02 eV on average (1%), and 0.19 at most. On ten metallic faces two more held layers moved CO's and O's energies by 0.06 eV on average (2%), and by 0.13 at most."}, "adsorption_energy_eV": {"RPA": -0.46, "r²SCAN+rVV10": -0.93, "rev-vdW-DF2": -0.7, "vdW-DF2": -0.58}, "agreement": "All the methods agree on the sign.", "structure": {"about": "In Å, from the slab's nearest atom, with z along the outward normal.", "cell_ang": [[10.07, 0.0, 0.0], [-5.035, 8.721, 0.0], [0.0, 0.0, 27.0]], "adsorbate": ["Si -0.05 -1.24 3.29", "C -1.55 -2.25 2.85", "H -2.46 -1.65 2.70", "H -1.40 -2.84 1.94", "H -1.75 -2.96 3.66", "C 1.52 -2.20 3.09", "H 1.39 -3.20 3.50", "H 2.37 -1.73 3.61", "H 1.81 -2.32 2.04", "C -0.22 -0.76 5.10", "H 0.54 -0.06 5.44", "H -0.12 -1.66 5.71", "H -1.20 -0.33 5.33", "C -1.10 1.16 2.64", "N 0.03 0.27 2.31", "C 1.28 1.00 2.61", "H -2.05 0.67 2.42", "H -1.05 2.07 2.03", "H -1.08 1.47 3.69", "H 2.15 0.41 2.32", "H 1.35 1.25 3.68", "H 1.31 1.94 2.05"], "nearest_atoms_of_the_slab": ["Cu 0.00 0.00 0.00", "Cu -1.27 -2.18 -0.28", "Cu -1.27 2.21 -0.29", "Cu 1.26 2.21 -0.30", "Cu 1.27 -2.18 -0.28", "Cu 2.54 0.00 -0.29", "Cu -2.54 0.01 -0.29", "Cu -2.52 -4.35 -0.28", "Cu 0.00 -4.36 -0.28", "Cu 3.78 -2.17 -0.27", "Cu 2.52 -4.35 -0.27", "Cu -3.79 -2.17 -0.27", "Cu 3.78 2.19 -0.28", "Cu 0.00 4.38 -0.27", "Cu -3.78 2.19 -0.28", "Cu 5.04 0.01 -0.26"]}, "run_times": ["the RPA on PBEsol's orbitals, in the DFT code, 2 runs (64 to 86 atoms): 168 to 189 s each on one H100.", "the RPA on PBEsol's orbitals, for the free adsorbate, in the DFT code (22 atoms): 42 s on one H200."]}